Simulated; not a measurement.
{"formula": "BeZnSi2P4", "space_group": "I-4", "property": "point defect", "of": {"defect": "Si on Be's site"}, "method": {"name": "HSE06 supercell at one k-point, with the atoms held where r²SCAN left them after a search in PBEsol, and corrected for its size", "program": "VASP 6.6.1, with our DFT code for the band gap and the permittivities, and pydefect 0.10.1 for the correction", "known_error": "This sort of defect wasn't checked systematically, but donors' levels deeper than 0.1 eV were 0.3 eV from measured ones on average, and anion vacancies' 0.5 eV."}, "notes": ["Charges from +2 to 0 were calculated, in a supercell of 48 atoms whose images lie 9.8 Å apart. There, at one mean-value k-point, away from Γ, VASP relaxed nine defect structures with PBEsol, and then, with r²SCAN, the best at each charge that the defect held. A relaxation stops, often at its first step in the second functional, once it is predicted to gain under 4 meV more in the first or 8 meV in the second, and that gain is counted. One that runs out of steps may have up to 50 meV left. The size correction (after Kumagai and Oba) uses a static permittivity of 10.5 to 10.8 by axis.", "Only the nearest neighbours are listed, so longer bonds may be left out.", "The remaining notes are on the crystal's structure and ground state.", "The gap in r²SCAN is typically 20 to 30% too narrow, by our tests."], "caution": "Some of these results are doubtful; see the notes after them.", "structure": {"cell": {"a": 5.242, "c": 10.356}, "sites": [["Be", "2a", 0, 0, 0], ["Zn", "2c", 0, 0.5, 0.25], ["Si", "2b", 0, 0, 0.5], ["Si", "2d", 0, 0.5, 0.75], ["P", "8g", 0.2372, 0.2519, 0.8803]], "relaxed_in": "r²SCAN", "starting_structure": "a calculated one from the Open Quantum Materials Database"}, "values": {"host_band_gap_eV": 1.97, "stable_charges": [2, 1, 0], "further_charges_may_be_stable": true, "transition_levels": [{"charges": "+2/+1", "above_valence_band_eV": 1.44, "below_conduction_band_eV": 0.53}, {"charges": "+1/0", "above_valence_band_eV": null, "below_conduction_band_eV": null}]}, "ground_state": {"method": "r²SCAN", "program": "our DFT code", "energy_above_hull_meV_per_atom": 10, "magnetic_order": "none"}, "notes_on_the_results": {"notes": ["VASP then ran HSE06 on three of the defect's structures and on the perfect cell, with the atoms held. Those are the states that were stable in r²SCAN or might become so, and the hybrid hasn't tested any other charge. The valence-band top is the perfect cell's highest level, moved by r²SCAN's step from its k-point to the true top, and the gap of 2.0 eV is HSE06's by our DFT code.", "A carrier is widely spread in the hybrid. In so small a cell its exchange with itself and the size correction then make its level too deep, so that isn't settled.", "As the Fermi level rises through the gap, the defect's charge goes from +2 to +1, then 0. (+2/+1) lies 1.44 eV above the valence-band top and 0.53 eV below the conduction-band bottom. (+1/0) isn't settled, and came out 1.86 eV above the valence-band top and 0.11 eV below the conduction-band bottom. No negative state was found to be stable in the gap.", "Counting from the valence-band top, the study from r²SCAN's energies, in the same gap, has (+2/+1) at 1.40 eV; (+1/0) not settled.", "At a charge of +2, it has 4 P at 2.27 Å, where Be had 4 P at 2.20 Å. At a charge of +1, with one unpaired electron and 61% of the atoms' spin on three Si and one P, it has 4 P at 2.26 to 2.28 Å, where Be had 4 P at 2.20 Å. At a charge of 0, it has 4 P at 2.25 to 2.30 Å, where Be had 4 P at 2.20 Å.", "At a charge of 0 a carrier has a wide orbital, which in so small a cell gains up to 0.15 eV too much by exchange with itself, so it may be bound that much less.", "No run was made at a negative charge, since the search stops where PBEsol shows no level of the defect's own for more electrons, so such a state isn't ruled out."]}, "run_times": {"this_property": ["Our DFT code, r²SCAN single point (8 atoms, 75 k-points): 6 s on 4 vCPUs (AMD EPYC).", "Our DFT code, HSE06 single point with band energies (8 atoms, 75 k-points, bands at 4 k-points): 61 s on 16 vCPUs (AMD EPYC).", "Our DFT code, r²SCAN single point with band energies (8 atoms, 128 k-points, bands at 4 k-points): 9 s on 4 vCPUs (AMD EPYC).", "Our DFT code, r²SCAN DFPT Γ-point phonons, permittivity and Born charges with their ground state (8 atoms, 5×5×5 k-mesh, further k-points of its own for the field's response): 15 s on 16 vCPUs (AMD EPYC).", "pydefect, finite-size charge corrections, 9 runs: 2 to 3 s each on 4 vCPUs (AMD EPYC), summing to 24 s.", "Its runs, timed or not, include those on the perfect crystal, and the semilocal search for the defect's structures."]}}